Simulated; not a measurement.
{"formula": "MnNbS5", "space_group": "P2_1/m", "property": "surface energy and work function", "of": {"face": "(1 0 1)", "termination": "S, with S at 0.38 Å, S at 0.78 Å and S at 0.93 Å beneath it as cut"}, "method": {"name": "r²SCAN+rVV10 on a slab", "program": "dft", "known_error": "In our r²SCAN tests on four faces of Fe and Ni, work functions were 0.25 to 1.0 eV too low, and Fe's mean surface energy matched measurement; other magnets' are untested."}, "notes": ["The slab was started in the crystal's magnetic order, and no other was tried at the face.", "The surface stress is rough: in our test on one face of a metal, it went from 0.8 to 1.9 N/m with the mesh and the thickness.", "Layers, chains or molecules can stay where the learned potential left them, with forces under the limit, so the outer atoms' moves are unsure.", "The moments are sizes, for each element's outermost atoms, however deep those lie. Each is within a sphere whose radius is about 0.4 of its atom's shortest bond, so a change in that bond at the face changes the value by that alone.", "The cut breaks 3.7 Nb–S (2.60 Å) bonds per nm², for the two new faces together.", "The slab is bare and stoichiometric. A learned potential (PET-OMat) chose its cut and starting positions, from which r²SCAN+rVV10 relaxed it. A reconstruction may have been missed, and no other thickness was tried.", "The remaining notes are on the crystal's structure and ground state.", "Without a U, r²SCAN+rVV10 can turn an insulating sulfide or selenide with moments into a metal, as r²SCAN did GaV₄S₈ in our tests, though most such metals had no gap in HSE06 either.", "r²SCAN+rVV10 can give a metal moments that are too large, or that the real one lacks, and can choose the wrong order."], "caution": "The crystal's structure or ground state is in some doubt; see the notes after the results.", "values": {"surface_energy_J_per_m2": 0.36, "work_function_eV": 5.02, "tensile_surface_stress_averaged_over_directions_N_per_m": 0.5, "outer_atoms_move_out_from_slab_middle_A": {"S": 0.14}, "moment_within_spheres_of_topmost_atoms_μB": {"Mn": 3.23}, "their_moment_within_spheres_in_the_crystal_μB": {"Mn": 3.2}}, "structure": {"cell": {"a": 8.806, "b": 3.365, "c": 9.985, "beta": 114.89}, "sites": [["Mn", "2e", 0.0673, 0.25, 0.3923], ["Nb", "2e", 0.7765, 0.25, 0.8642], ["S", "2e", 0.0118, 0.25, 0.131], ["S", "2e", 0.1325, 0.25, 0.6487], ["S", "2e", 0.3408, 0.25, 1.0154], ["S", "2e", 0.4598, 0.25, 0.2414], ["S", "2e", 0.7369, 0.25, 0.5918]], "relaxed_in": "r²SCAN+rVV10", "starting_structure": "a guess, made by putting other elements into a structure that a learned potential had relaxed, and scaling its cell", "slab": {"atoms": 84, "thickness_A": 15.1, "surface_cell": {"a": 6.73, "b": 15.85, "gamma": 90.3}}}, "ground_state": {"method": "r²SCAN+rVV10", "program": "dft", "energy_above_hull_meV_per_atom": 5, "magnetic_order": "antiferromagnetic"}, "notes_on_the_results": {"notes": ["The remaining notes are on the crystal's structure and ground state.", "A non-collinear magnetic order, of which none was calculated, is likely to be lower.", "In its magnetic order, a distortion strains the crystal by up to 0.3% and shifts atoms by up to 0.03 Å, which is averaged out in the structure that is given."]}, "run_times": {"this_property": ["The learned potential PET-OMat, first guess at the structure, which DFT may not use (28 atoms): 17 s on 4 vCPUs (AMD EPYC).", "The learned potential PET-OMat, screening and relaxations of candidate slabs, 5 runs: from 7 s (at most 96 atoms) to 9.0 min (at most 168 atoms, 7 faces) on 16 vCPUs, summing to 18 min.", "r²SCAN+rVV10 relaxation in a fixed cell, 3 runs (spin-polarised, cell with vacuum): from 2.2 min (56 atoms, 24 k-points, 9 steps) to 10 min (112 atoms, 12 k-points, 8 steps) on 16 vCPUs, summing to 17 min.", "r²SCAN+rVV10 single point, 6 runs (spin-polarised): from 2.6 min (28 atoms, 486 k-points) to 13 min (112 atoms, 27 k-points, cell with vacuum) on 16 vCPUs, summing to 35 min.", "Together these used 19 vCPU-hours.", "These runs were for 3 cuts of its faces together."]}}